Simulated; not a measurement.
{"formula": "Ba2Cu2ThS5", "space_group": "C2/m", "property": "band gap under pressure", "method": {"name": "r²SCAN, from cells of slightly less and more volume with the shape and atoms relaxed, at 0 K", "program": "dft", "known_error": "In our tests of r²SCAN on nine mostly stiff crystals without moments, the gap's dE/d ln V was on average 1.0 eV from the measured one and its dE/dP 7 meV per GPa, though a soft crystal's error per GPa can be many times that."}, "notes": ["The slopes leave out spin–orbit coupling, which can change them.", "The remaining notes are on the crystal's structure and ground state.", "r²SCAN puts Cu's and Ag's filled d levels too high, so such a compound's gap is typically 0.6 to 1.1 eV too narrow, and can close."], "structure": {"cell": {"a": 13.657, "b": 4.128, "c": 9.44, "beta": 115.47}, "sites": [["Ba", "4i", 0.1759, 0, 0.6901], ["Cu", "4i", 0.4471, 0, 0.7014], ["Th", "2a", 0, 0, 0], ["S", "2d", 0, 0.5, 0.5], ["S", "4i", 0.1453, 0, 0.3127], ["S", "4i", 0.3867, 0, 0.0694]], "relaxed_in": "r²SCAN", "starting_structure": "a measured one from the Crystallography Open Database"}, "values": {"gap_slope_with_pressure_meV_per_GPa": -61.2, "gap_slope_with_log_volume_eV": 3.19, "least_direct_gap_slope_with_log_volume_eV": 2.68, "hydrostatic_bulk_modulus_GPa": 52.1}, "ground_state": {"method": "r²SCAN", "program": "dft", "energy_above_hull_meV_per_atom": 0, "band_gap_eV": 1.1, "band_gap_with_spin_orbit_eV": 1.09, "magnetic_order": "none"}, "notes_on_the_results": {"notes": ["With 2% less and more volume (steps of 0.02 in ln V), and the shape and atoms relaxed, the pressure changes by +1.10 and −0.98 GPa, which is a bulk modulus of 52.1 GPa. Each 1% of volume changes a by 0.34%, b by 0.27% and c by 0.31%, and the angles too.", "The r²SCAN gap changes by −63 meV when squeezed and by +65 meV when stretched, so dE/d ln V is 3.19 eV and dE/dP is −61.2 meV per GPa.", "The least direct gap changes by −52 meV when squeezed and by +55 meV when stretched, so its dE/d ln V is 2.68 eV and its dE/dP is −51.5 meV per GPa."]}, "run_times": {"this_property": ["r²SCAN relaxation in a fixed cell, 7 runs (10 atoms, 189 k-points): from 11 s (2 steps) to 24 s (4 steps) on 16 vCPUs (AMD EPYC), summing to 2.1 min.", "r²SCAN single point with band energies, 3 runs (10 atoms, 48 k-points, bands at 62 k-points): 16 s each on 4 vCPUs (AMD EPYC), summing to 48 s.", "Together these used 37 vCPU-minutes."]}}